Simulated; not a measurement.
{"formula": "Ba2Ti4O9F2", "space_group": "C2/m", "property": "point defect", "of": {"defect": "F vacancy"}, "method": {"name": "HSE06 supercell at one k-point, with the atoms held where r²SCAN left them after a search in PBEsol, and corrected for its size", "program": "VASP 6.6.1, with our DFT code for the band gap and the permittivities, and pydefect 0.10.1 for the correction", "known_error": "Seven anion vacancies' levels were 0.5 eV from measured ones on average."}, "notes": ["Charges from +1 to −1 were calculated, in a supercell of 85 atoms whose images lie 10.4 Å apart. There, at one mean-value k-point, away from Γ, VASP relaxed five defect structures with PBEsol, and then, with r²SCAN, the best at each charge that the defect held. A relaxation stops, often at its first step in the second functional, once it is predicted to gain under 4 meV more in the first or 8 meV in the second, and that gain is counted. One that runs out of steps may have up to 50 meV left. The size correction (after Kumagai and Oba) uses a static permittivity of 23 to 61 by axis.", "In such a compound of Ti, HSE06's gap may be too wide as well as too narrow, and the levels' depths err with it.", "The remaining notes are on the crystal's structure and ground state.", "The gap in r²SCAN is typically 20 to 30% too narrow, by our tests."], "caution": "Some of these results are doubtful; see the notes after them.", "values": {"host_band_gap_eV": 4.11, "stable_charges": [1, 0], "further_charges_may_be_stable": true, "transition_levels": [{"charges": "+1/0", "above_valence_band_eV": 4.08, "below_conduction_band_eV": 0.03}]}, "structure": {"cell": {"a": 14.779, "b": 3.906, "c": 10.372, "beta": 133.64}, "sites": [["Ba", "4i", 0.4267, 0, 0.1461], ["Ti", "4i", 0.1182, 0, 0.5467], ["Ti", "4i", 0.1665, 0, 0.2333], ["O", "2a", 0, 0, 0], ["O", "4i", 0.0618, 0, 0.6602], ["O", "4i", 0.1194, 0, 0.35], ["O", "4i", 0.3045, 0, 0.7565], ["O", "4i", 0.3536, 0, 0.4359], ["F", "4i", 0.2154, 0, 0.0759]], "relaxed_in": "r²SCAN", "starting_structure": "a guess, made by putting other elements into another crystal's structure, and relaxing or resizing it with learned potentials"}, "ground_state": {"method": "r²SCAN", "program": "our DFT code", "energy_above_hull_meV_per_atom": 2, "magnetic_order": "none"}, "notes_on_the_results": {"notes": ["VASP then ran HSE06 on two of the defect's structures and on the perfect cell, with the atoms held. Those are the states that were stable in r²SCAN or might become so, and the hybrid hasn't tested any other charge. The valence-band top is the perfect cell's highest level, moved by r²SCAN's step from its k-point to the true top, and the gap of 4.1 eV is HSE06's by our DFT code.", "As the Fermi level rises through the gap, the defect's charge goes from +1 to 0. (+1/0) lies 4.08 eV above the valence-band top and 0.03 eV below the conduction-band bottom. No negative state was found to be stable in the gap (but no starting structure put a second electron into the first one's distortion).", "Counting from the valence-band top, the study from r²SCAN's energies, in the same gap, has (+1/0) at 3.96 eV. That study's energy at a charge of 0 isn't plain r²SCAN's, whose self-interaction tends to spread a carrier. The trapped electron's energy is taken from its orbital, as calculated in the same structure without that carrier. Not all of that study's levels are settled.", "At a charge of +1, its nearest Ti (at first 2.19 Å away) moves about 0.15 Å outwards, and its 3 nearest Ba (at first 2.62 to 2.67 Å away) move about 0.1 Å outwards. At a charge of 0, with one unpaired electron and 41% of the atoms' spin on one Ti, its nearest Ti (at first 2.19 Å away) moves about 0.15 Å outwards, and its 3 nearest Ba (at first 2.62 to 2.67 Å away) move about 0.1 Å outwards.", "At a charge of 0, HSE06 leaves a force of 0.8 eV/Å, net of any in the perfect cell, on an atom, so that state might gain up to some tenths of an eV by relaxing."]}, "run_times": {"this_property": ["Our DFT code, r²SCAN single point (17 atoms, 48 k-points): 12 s on 4 vCPUs (Intel Xeon).", "Our DFT code, HSE06 single point with band energies (17 atoms, 60 k-points, bands at 6 k-points): 3.1 min on 16 vCPUs (Intel Xeon).", "Our DFT code, r²SCAN single point with band energies (17 atoms, 81 k-points, bands at 4 k-points): 19 s on 4 vCPUs (AMD EPYC).", "Our DFT code, r²SCAN DFPT Γ-point phonons, permittivity and Born charges with their ground state (17 atoms, 48 k-points, further k-points of its own for the field's response): 38 s on 16 vCPUs (Intel Xeon).", "pydefect, finite-size charge corrections, 8 runs: 2 to 4 s each on 4 vCPUs (AMD EPYC), summing to 20 s.", "Its runs, timed or not, include those on the perfect crystal, and the semilocal search for the defect's structures."]}}